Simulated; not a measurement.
{"formula": "La3SbN2", "space_group": "Pmmn", "property": "Seebeck coefficient against doping and temperature", "of": {"carriers": "electrons"}, "method": {"name": "Boltzmann equation at a constant relaxation time, on r²SCAN's bands with spin–orbit coupling", "program": "The DFT code and BoltzTraP2 26.3.1", "known_error": "In our tests on 18 doped crystals with gaps under 1 eV in r²SCAN, it missed 76 measured coefficients by 24 μV/K in the median, and nine in ten by under 100. Our checks add no k-points between the lines that a note describes, so a value can occasionally be off by several times what they show, above all where many bands cross near an edge, as in a supercell."}, "notes": ["Each mass is that of one parabolic band with as many electrons and the same conductivity or Seebeck coefficient. Those are of the electrons alone, and count the undoped crystal's own among them.", "The values without an axis are for grains of all orientations side by side.", "While one sign of carrier conducts, the coefficient depends on how the relaxation time changes with energy, and not on its length. The second set of values has scattering in proportion to the density of states, which in doped crystals missed measurements by more, nearly always falling short, and sometimes had the wrong sign.", "The highest power factor is sought among the dopings of 10¹⁷ to 10²¹ per cm³ that give the coefficient the carriers' own sign, and leave the Fermi level within 0.5 eV of the gap.", "Doping only moves the Fermi level in the static crystal's bands, which is crude at 10²¹ per cm³. Phonon drag and polarons are left out, and whether the crystal can be so doped or so heated isn't calculated."], "caution": "Some of these results are doubtful; see the notes after them.", "values": {"net_doping_per_cm3": [1e+18, 1e+19, 1e+20, 1e+21], "seebeck_coefficient_microvolt_per_K": {"300 K": [-251, -174, -54, null], "600 K": [-11, -144, -106, null], "900 K": [17, -37, -139, null]}, "seebeck_coefficient_with_scattering_by_density_of_states_microvolt_per_K": {"300 K": [-261, -131, -18, null], "600 K": [-88, -137, -45, null], "900 K": [-37, -64, -70, null]}, "seebeck_coefficient_by_axis_microvolt_per_K": {"a": {"300 K": [-235, -171, -52, null], "600 K": [35, -118, -104, null], "900 K": [66, 9, -132, null]}, "b": {"300 K": [-272, -172, -32, null], "600 K": [-123, -177, -74, null], "900 K": [-100, -123, -100, null]}, "c": {"300 K": [-275, -179, -58, null], "600 K": [-80, -181, -114, null], "900 K": [-64, -110, -153, null]}}, "conductivity_over_relaxation_time_1e18_per_ohm_m_s": {"300 K": [0.13, 0.98, 7.6, null], "600 K": [0.93, 1.2, 7.1, null], "900 K": [2.5, 2.6, 6.7, null]}, "conductivity_over_relaxation_time_by_axis_1e18_per_ohm_m_s": {"a": {"300 K": [0.23, 1.7, 12, null], "600 K": [1.7, 2.1, 12, null], "900 K": [4.9, 4.8, 11, null]}, "b": {"300 K": [0.028, 0.21, 1.3, null], "600 K": [0.14, 0.22, 1.1, null], "900 K": [0.31, 0.35, 0.96, null]}, "c": {"300 K": [0.14, 1.1, 9.1, null], "600 K": [0.91, 1.3, 8.6, null], "900 K": [2.5, 2.7, 8.2, null]}}, "undoped_seebeck_coefficient_microvolt_per_K": {"300 K": -38, "600 K": 12, "900 K": 24}, "undoped_seebeck_coefficient_with_scattering_by_density_of_states_microvolt_per_K": {"300 K": -175, "600 K": -76, "900 K": -33}, "undoped_seebeck_coefficient_by_axis_microvolt_per_K": {"a": {"300 K": -1, "600 K": 58, "900 K": 72}, "b": {"300 K": -104, "600 K": -110, "900 K": -97}, "c": {"300 K": -95, "600 K": -60, "900 K": -58}}, "undoped_conductivity_over_relaxation_time_1e18_per_ohm_m_s": {"300 K": 0.084, "600 K": 0.92, "900 K": 2.5}, "undoped_conductivity_over_relaxation_time_by_axis_1e18_per_ohm_m_s": {"a": {"300 K": 0.15, "600 K": 1.7, "900 K": 4.9}, "b": {"300 K": 0.016, "600 K": 0.14, "900 K": 0.3}, "c": {"300 K": 0.082, "600 K": 0.89, "900 K": 2.4}}, "undoped_carriers_of_each_sign_per_cm3": {"300 K": 4.9e+17, "600 K": 5.6e+18, "900 K": 1.7e+19}, "fermi_level_above_the_conduction_band_bottom_eV": {"300 K": [-0.04, 0.03, 0.18, null], "600 K": [-0.05, -0.01, 0.16, null], "900 K": [-0.05, -0.02, 0.13, null]}, "conductivity_mass_in_electron_masses": {"300 K": [0.28, 0.29, 0.37, null], "600 K": [0.32, 0.33, 0.4, null], "900 K": [0.38, 0.38, 0.43, null]}, "seebeck_mass_in_electron_masses": {"300 K": [0.36, 0.36, 0.39, null], "600 K": [0.37, 0.38, 0.42, null], "900 K": [0.41, 0.42, 0.45, null]}, "highest_power_factor_over_relaxation_time_1e10_W_per_m_K2_s": {"300 K": 3.1, "600 K": 8.0, "900 K": 15}, "doping_at_that_power_factor_per_cm3": {"300 K": 2e+19, "600 K": 9e+19, "900 K": 2e+20}, "seebeck_coefficient_at_that_power_factor_microvolt_per_K": {"300 K": -140, "600 K": -112, "900 K": -106}, "gap_of_these_bands_eV": 0.15}, "structure": {"origin_choice": 2, "cell": {"a": 4.385, "b": 12.608, "c": 5.341}, "sites": [["La", "2a", 0.25, 0.25, 0.2226], ["La", "4e", 0.25, 0.0258, 0.7498], ["Sb", "2b", 0.25, 0.75, 0.3077], ["N", "4e", 0.25, 0.0588, 0.1826]], "relaxed_in": "r²SCAN", "starting_structure": "a calculated one from the Alexandria database"}, "ground_state": {"method": "r²SCAN", "program": "dft", "energy_above_hull_meV_per_atom": 13, "magnetic_order": "none"}, "notes_on_the_results": {"notes": ["The undoped crystal's own electrons and holes change the coefficient by 10 μV/K or more up to 10¹⁸ per cm³ at 300 K, up to 10¹⁹ at 600 K and up to 10²⁰ at 900 K, and the second set's often at heavier doping and lower temperature too. Those values, of which some even have their sign reversed, hang on the gap, and on giving electrons and holes the same relaxation time. r²SCAN usually makes a gap too narrow. HSE06 gives these bands a gap of 0.25 eV.", "The bands have a gap of 0.15 eV, against a gap of 0.14 eV without spin–orbit coupling. r²SCAN puts empty f bands too low and filled ones too high, so these results would be unreliable if the narrow f bands of La lay near a band edge, which this calculation doesn't tell.", "The sums count the calculated bands' states within 1.2 eV of the band edges, with BoltzTraP2's limit on the Fermi function's argument (fd._FD_XMAX) set to 60. For the second set, our script finds the mean squared velocity at each energy in bins of 0.005 meV, on up to eight randomly shifted k-meshes.", "BoltzTraP2 interpolated the bands from 384 k-points that symmetry leaves distinct, and misses further points near the edges by about 2 meV. The crystal's lattice planes lie up to 12.6 Å apart, so each k-point near a band edge was put on a line of 16 across the zone, at right angles to those planes. As a check, the sums were repeated with lines of half as many, and with a Fourier series that is smoother from one line to the next, and on a coarser mesh of the interpolated bands, each time with other random shifts. That changes the given tables of Seebeck coefficients and conductivities by 2% or less, with a coefficient's size taken as at least 86 μV/K and at most 500.", "The undoped values hang on the gap, and the coefficient above all on the assumption that electrons and holes have the same relaxation time. At 600 and 900 K the two sets disagree even in its sign, so the bands alone don't settle it.", "A null Seebeck coefficient at one doping is where the Fermi level would lie over 0.5 eV beyond the gap, which wasn't calculated.", "The remaining notes are on the crystal's structure and ground state.", "In r²SCAN, a gap as narrow as this crystal's is often half the real one, or less."]}, "run_times": {"this_property": ["r²SCAN+SOC single point with band energies, 4 runs (12 atoms, 72 k-points): from 27 s (bands at 56 k-points) to 90 s (bands at 80 k-points) on 16 vCPUs, summing to 3.7 min.", "r²SCAN+SOC single point with band energies (12 atoms, 72 k-points, bands at 195 k-points): 1.8 min on 16 vCPUs (Intel Xeon).", "BoltzTraP2, band interpolation and Boltzmann transport, 4 runs (12 atoms, 9 bands): from 16 s to 27 s (both of those: 384 irreducible k-points) on 4 vCPUs (AMD EPYC), summing to 79 s.", "Together these used 94 vCPU-minutes."]}}